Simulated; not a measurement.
{"formula": "Cs2KInBi2", "space_group": "Ibam", "property": "orbital make-up of the electronic states", "method": {"name": "r²SCAN+rVV10, with Löwdin's projections of the states", "program": "our DFT code", "known_error": "In our tests on 61 crystals, our DFT code and VASP agreed within 0.05 eV on a centre and 1 point on a share nine times in ten, but another choice of orbitals often changes a share by 10 to 60% of itself, and typically moves a centre by 0.1 eV, or by 0.3 for an early metal's d and 0.7 for a metal's p."}, "notes": ["Our DFT code projects the states on free atoms' orbitals, made orthogonal by Löwdin's method, and our own script averages over energy, so counts and shares are approximate.", "A shell's centre is the mean energy of the middle 80% of its filled states, over all its element's atoms, and its marks are the means around their 10% and 90% points. Its count includes its share of the bonds, so a formally empty shell has one too.", "Energies are from the valence-band top, and states are counted down to −17 eV. A shell may have gaps between its marks, so its centre is a mean and needn't be a level. Weight in a distant band can pull a mark far out, and the centre too.", "The shares of the highest filled and the lowest empty state are means over any states that are degenerate with them. Those within 0.3 eV can differ, since a flatter band nearby can outweigh that state.", "The empty d shell of Cs isn't projected on, so the other atoms' shares take in part of that weight.", "These states are calculated without spin–orbit coupling, which would split Bi 6p, Cs 5p and In 5p, and could mix or swap the make-up of the band edges.", "The remaining notes are on the crystal's structure and ground state.", "The ground state's two gaps alone don't show whether spin–orbit coupling has inverted the bands.", "Without spin–orbit coupling, the gap in r²SCAN+rVV10 of a compound of Pb, Bi or Po can be far wider than the real one, as it is in PbTe and Bi₂Te₃.", "With spin–orbit coupling a gap in r²SCAN+rVV10 is usually too narrow, unless the bands are inverted, so it needn't be nearer the real one than the gap without."], "caution": "Some of these results are doubtful; see the notes after them.", "values": {"filled_shells": {"Cs 5p": {"electrons_per_atom": 6.0, "centre_eV": -9.65, "lower_mark_eV": -10.0, "upper_mark_eV": -9.3}, "K 3p": {"electrons_per_atom": 6.0, "centre_eV": -14.8, "lower_mark_eV": -14.9, "upper_mark_eV": -14.7}, "In 5s": {"electrons_per_atom": 1.2, "centre_eV": -4.86, "lower_mark_eV": -8.7, "upper_mark_eV": -4.5}, "In 5p": {"electrons_per_atom": 1.9, "centre_eV": null, "lower_mark_eV": null, "upper_mark_eV": -0.9}, "Bi 6s": {"electrons_per_atom": 1.7, "centre_eV": -9.86, "lower_mark_eV": -10.6, "upper_mark_eV": -7.7}, "Bi 6p": {"electrons_per_atom": 4.1, "centre_eV": -1.01, "lower_mark_eV": -3.5, "upper_mark_eV": -0.2}}, "shares_within_0.3_eV_of_the_valence_band_top_percent": {"Bi 6p": 91, "In 5p": 1, "the rest": 7}, "shares_within_0.3_eV_of_the_conduction_band_bottom_percent": {"Bi 6p": 23, "Bi 6s": 17, "In 5s": 5, "the rest": 55}, "shares_of_the_highest_filled_state_percent": {"Bi 6p": 95, "the rest": 5}, "shares_of_the_lowest_empty_state_percent": {"Bi 6s": 20, "Bi 6p": 12, "In 5s": 4, "the rest": 63}}, "structure": {"cell": {"a": 8.065, "b": 17.031, "c": 7.708}, "sites": [["Cs", "8j", 0.2529, 0.3309, 0], ["K", "4a", 0, 0, 0.25], ["In", "4b", 0.5, 0, 0.25], ["Bi", "8j", 0.1985, 0.5979, 0]], "relaxed_in": "r²SCAN+rVV10", "starting_structure": "a calculated one from the Alexandria database"}, "ground_state": {"method": "r²SCAN+rVV10", "program": "our DFT code", "energy_above_hull_meV_per_atom": 0, "magnetic_order": "none"}, "notes_on_the_results": {"notes": ["Part of In 5p lies far down, among the s bands, which pull its lower mark down to −10.1 eV, and can pull its centre too, which comes out at −3.06 eV, so neither is given as a value.", "The highest energy at which Cs 5p holds most of the states is −9.25 eV, and the next band begins 4.45 eV above that. The highest energy at which K 3p holds most of the states is −14.80 eV, with no empty range between that and the next filled states.", "The rest of the states lies in shells that aren't named, such as most elements' outer s, or in no orbital, as between the atoms. At the conduction-band bottom it is so large that the named shells are a poor description. Most metals' empty p shells aren't projected on, so their neighbours' counts and shares take in part of that weight."]}, "run_times": {"this_property": ["Our DFT code, r²SCAN+rVV10 single point with density of states (12 atoms, 4×4×4 k-mesh, 8×8×8 k-mesh for the density of states): 67 s on 16 vCPUs (Intel Xeon)."]}}